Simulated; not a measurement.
{"step": "NiCp(NO)* → Ni(cyclo[CCHCHCHCH])(NO)* + H*", "covered_by": "Si*, 18 in the cell, or 15.6 a nm²", "abbreviations": {"Cp": "cyclopentadienyl, C5H5"}, "face": "NiSi₂(111)", "about": "Part of a network of reactions for the thermal atomic layer deposition of NiSi2 on itself. The slab was cut from the crystal at rev-vdW-DF2's lattice (a = 5.437 Å), and is 10.9 Å thick, with its lowest 50% of atoms held and Si outermost. In rev-vdW-DF2 it had the lowest surface energy of 18 endings of 9 low-index faces that aren't polar, each in its smallest cell, at chemical potentials midway between those of the film's equilibria with its two neighbouring solids. In rev-vdW-DF2's tests of this slab with Cl, CO and an adatom, a finer k-mesh than the energies' moved an energy of adsorption by up to 0.02 eV (2.5%), a wider cell (where the site was the same) by 0.009 eV (1.1%), and more held layers by 0.01 eV (1.2%), where the percentages are of those energies' mean size.", "method": "Plane-wave PAW DFT in our DFT code. rev-vdW-DF2 made the structures and vibrations, from starts that learned potentials proposed, and r²SCAN+rVV10, optB88-vdW and RPBE are single points on those structures. optB88-vdW is close kin to rev-vdW-DF2, so their agreement shows little. RPBE has no dispersion, so it binds large fragments too weakly, to the slab and to each other. A star marks what is adsorbed. Energies are electronic, with no zero-point energy unless they say so. PET-MAD ran with D3 dispersion. The slab is Ni36Si72, with its lowest 54 atoms held, in a cell of 1.15 nm² by 35 Å, with a dipole correction. Its k-mesh is 2×2 shifted for structures and 3×3 shifted for energies, which are extrapolated from a Gaussian smearing of 0.2 eV. Each energy had a search for lower electronic states. rev-vdW-DF2's also tested for a magnet, and the other methods have spin only where it found one. In a bond or a structure the slab's atoms are marked (s) and the layer's (l), and z is from the slab's highest atom under the layer alone. Atoms count as bonded within 1.22 times the sum of their covalent radii plus 0.1 Å, and hollows of different stacking aren't told apart. Wavenumbers are with the slab held still, so by the reduced mass the stretch of a bond to one of its atoms is too low, by up to about half where that atom is much the lighter. The layer is held still too, so the stretch of a heavy atom's bond to one of its light atoms can be several times too low. The layer serves as the surface. Its atoms stay near their places in the lowest arrangement found in which all touch the slab, and none of the slab's moves by over about 1.8 Å. Each energy is taken against that layer alone. Whatever the equation names is added to the whole layer. Whether such a layer would form, or last at a process's temperature, isn't tested here. Each reactant and product is at its lowest found, in a cell of its own with the whole layer.", "the_layer_alone_in_rev-vdW-DF2": {"copies_by_their_bonds": {"Si to 1 Ni and 3 Si": 9, "Si to 1 Si": 9}, "contacts_of_bonding_length_between_copies": {"Si–Si": 27}}, "search": "The learned potential PET-MAD began 18 scans and 40 guesses with the bonds half made, and refined the lowest. DFT tried 3 of its lowest paths, and a lower one may exist. Moves between sites are taken to be faster than the step.", "known_errors": ["Against 15 barriers of small molecules on Ru, Rh, Ir and NiAl, derived from measurements (three are those of functionals that match molecular beams, one of them RPBE), the mean absolute error was 0.41 eV (46% of the mean size) in rev-vdW-DF2, 0.50 (55%) in r²SCAN+rVV10, 0.35 (39%) in optB88-vdW and 0.16 (18%) in RPBE. On average rev-vdW-DF2 put the 7 from the gas 0.56 eV (77%) too low, the 5 splittings on the surface 0.29 eV (31%) too low and the 3 recombinations 0.28 eV (22%) too high. In rev-vdW-DF2, 29 differences between them of over 0.2 eV (0.87 on average) were 58% off, and 86% had the right sign. So rev-vdW-DF2 missed our pass mark (0.2 eV and 25%, with differences under 50% off and 85% right in sign). RPBE met it. Trends between faces are barely tested. No measured case had a halogen, a precursor or a large ligand, or was on Mo or a silicide.", "In all 26 whole reactions that were checked against tabulated enthalpies (of metal halides, carbonyls and RuO₄), all four methods put the way from the gaseous precursor to the film too far uphill, by a mean 1.6 to 1.9 eV a molecule (47% to 57% of the mean size). Their spread doesn't show this error, and how it's shared among the steps is unknown.", "That check is of clean faces. Among spectators only two values were checked, water's binding among O on Ru and CO's barrier to burning among O on Rh (with 0.44 of a layer, against the measured 0.5), and the mean absolute error was 0.18 eV (20% of the mean size) in rev-vdW-DF2, 0.33 (37%) in r²SCAN+rVV10, 0.18 (21%) in optB88-vdW and 0.27 (30%) in RPBE. These are too few for a pass.", "A lower arrangement may exist. A fragment that is no step's reactant has seldom had such a start.", "Of 161 random states and tops on covered faces, a search twice as long from another seed found one lower by over 0.1 eV for 29 (18%), by 1.12 eV at most, and only a higher one for 25. It found one for 1 of the 2 that had none.", "In 14 random cases with no spin in the narrower cells, VASP's r²SCAN+rVV10 gave the saddles' heights over their two ends within 0.008 eV of this program's on average (1.0% of their mean size), and 0.04 eV at worst."], "outcome": "The top is a saddle that was converged on DFT's forces, with a negative curvature along its mode. DFT relaxations from its two sides gave the structures before and after it. Those could stop at 0.05 eV/Å, so either may be a shelf and no true minimum.", "top_above_the_reactants_eV": {"covered": {"rev-vdW-DF2": 1.93, "r²SCAN+rVV10": 2.02, "optB88-vdW": 2.08, "RPBE": 2.12, "range": "0.19 eV, 9% of their mean size (0.15 eV without RPBE)"}, "clean": {"rev-vdW-DF2": 1.26, "r²SCAN+rVV10": 1.39, "optB88-vdW": 1.31, "RPBE": 1.41}}, "top_above_the_free_molecule_eV": {"covered": {"rev-vdW-DF2": 0.53, "r²SCAN+rVV10": 0.44, "optB88-vdW": 0.31, "RPBE": 2.07, "range": "1.76 eV, 210% of their mean size (0.22 eV without RPBE)", "signs": "agree"}, "clean": {"rev-vdW-DF2": -0.28, "r²SCAN+rVV10": -0.44, "optB88-vdW": -0.4, "RPBE": 1.22}}, "rise_of_the_top_from_the_clean_face_eV": {"rev-vdW-DF2": 0.8, "r²SCAN+rVV10": 0.88, "optB88-vdW": 0.71, "RPBE": 0.85, "range": "0.17 eV, 21% of their mean size (0.17 eV without RPBE)", "signs": "agree"}, "rates": {"about": "By transition-state theory, at kT/h over the highest in free energy of the top and the two sides, with no tunnelling, diffusion or count of equivalent paths. Where two fragments meet, a constant is per site, and is to be multiplied by both coverages. The adsorbate's atoms vibrate harmonically on a rigid slab, with imaginary modes and those under 50 cm⁻¹ raised to that, which understates the entropy of what is loosely bound. They leave out the layer's own vibrations and the entropy of its arrangements. The products apart have no energy here, so no rise to them is counted.", "°C": [200, 300, 400], "forward": {"rev-vdW-DF2_zero_point_change_to_the_top_eV": -0.2, "rev-vdW-DF2_prefactor_over_the_top_at_300_°C_per_s": "2.3e+12", "log10_rate_constant_per_s": {"rev-vdW-DF2": [-6.1, -2.8, -0.5], "r²SCAN+rVV10": [-7.0, -3.6, -1.2], "optB88-vdW": [-7.7, -4.1, -1.6], "RPBE": [-8.1, -4.5, -1.9], "range": [2.0, 1.7, 1.4], "range_without_RPBE": [1.6, 1.3, 1.1]}}, "from_the_gas": {"about": "Of an ideal gas that is trapped at every collision, and then either leaves or takes this step, on 15 sites a nm².", "collisions_per_site_and_s_at_10_Pa": [6500.0, 5900.0, 5500.0], "log10_chance_per_collision": {"rev-vdW-DF2": [-8.7, -8.0, -7.4], "r²SCAN+rVV10": [-7.9, -7.3, -6.8], "optB88-vdW": [-6.5, -6.1, -5.8], "RPBE": [-25.2, -21.5, -18.9], "range": [18.7, 15.4, 13.1], "range_without_RPBE": [2.2, 1.9, 1.6]}}}, "in_rev-vdW-DF2": {"apart": {"NiCp(NO)*": "Ni to 1 Si; N to 1 Si; O to 1 Si", "H*": "H to 1 Si"}, "along_the_path": {"before": {"eV_against_the_top_on_the_structures_mesh": -1.84, "parting_C2–H3_Å": 1.09, "bonded": "Ni to 1 Si; N to 1 Si; O to 1 Si"}, "top": {"eV_against_the_top_on_the_structures_mesh": 0.0, "parting_C2–H3_Å": 1.68, "bonded": "Ni to 1 Si; C to 1 Si; H to 1 Si; N to 1 Si; O to 1 Si"}, "after": {"eV_against_the_top_on_the_structures_mesh": -1.04, "parting_C2–H3_Å": 4.17, "bonded": "Ni to 1 Si; C to 1 Si; H to 1 Si; N to 1 Si; O to 1 Si"}}, "at_the_top": {"bonds_to_the_slab_Å": {"Ni1–Si(l)": [2.34], "C2–Si(l)": [1.95], "H3–Si(l)": [1.72], "N12–Si(l)": [1.76], "O13–Si(l)": [1.72]}, "own_bonds_Å": {"Ni1–C2": 2.14, "Ni1–C4": 2.1, "C2–C4": 1.48, "Ni1–C6": 2.16, "C4–C6": 1.41, "Ni1–C8": 2.23, "C6–C8": 1.44, "Ni1–C10": 2.21, "C2–C10": 1.46, "C8–C10": 1.41, "Ni1–N12": 1.81, "N12–O13": 1.47}, "bader_charge_e": -2.49, "bader_charges_e": {"Ni1": 0.46, "C2": -0.66, "C4": -0.14, "C6": -0.1, "C8": -0.08, "C10": -0.09, "N12": -0.97, "O13": -0.95}, "work_function_eV": {"the_layer_alone": 4.77, "with_it": 4.24}, "moment_of_the_cell_μB": 0.26, "wavenumbers_cm-1": "1085i 64 98 108 129 154 186 222 241 261 265 362 398 519 543 610 692 727 760 772 795 809 812 858 876 955 1003 1034 1038 1091 1128 1254 1320 1374 1405 3109 3112 3132 3144", "structure_Å": "Ni1 0.00 0.00 4.76; C2 -2.13 0.07 4.52; H3 -3.69 0.13 3.91; C4 -1.62 1.22 5.30; H5 -1.68 2.26 4.98; C6 -1.03 0.75 6.49; H7 -0.58 1.37 7.26; C8 -1.17 -0.68 6.53; H9 -0.82 -1.33 7.32; C10 -1.82 -1.09 5.35; H11 -2.03 -2.12 5.07; N12 1.44 -0.90 4.11; O13 1.45 -2.36 4.22; Si(l) -1.25 0.17 2.79; Si(l) -4.74 0.23 2.55; Si(l) 2.44 -0.15 2.87; Si(l) 1.11 -2.95 2.64"}}, "doubts": ["Some of these results are doubtful; see the notes after them."], "notes_on_the_results": {"doubts": ["NiCp(NO)* moves distant atoms of the slab or the layer by up to 0.76 Å, so its energy may include a change of the face itself.", "The top moves an atom of the slab or the layer by 1.02 Å, so it doesn't simply lie on the face as that was cut."]}, "run_times": ["a search for a fragment's layers with the learned potential PET-MAD (129 atoms): 3,088 s on 16 vCPUs (AMD EPYC).", "anneals by molecular dynamics, and relaxations with a learned potential, and not DFT (126 atoms): 99 s on one shared H100.", "relaxations with a learned potential, and not DFT (126 atoms): 1 s on one shared H100.", "rev-vdW-DF2 relaxation of a slab in our DFT code, 2 runs (126 atoms): 89 to 181 s each on 16 vCPUs (AMD EPYC, Intel Xeon).", "rev-vdW-DF2 single point on a slab in our DFT code, with a search for lower electronic states, 3 runs (126 atoms): 51 to 653 s each on 16 vCPUs (AMD EPYC, Intel Xeon).", "a search for a fragment's poses with the learned potential PET-MAD (139 atoms): 2,566 s on 16 vCPUs (AMD EPYC).", "a search for a step's saddles with the learned potential PET-MAD (139 atoms): 4,963 s on 16 vCPUs (Intel Xeon).", "rev-vdW-DF2 search for a saddle and its ends in our DFT code, with the learned potential PET-MAD choosing the steps (139 atoms): 8,262 s on 16 vCPUs (Intel Xeon).", "r²SCAN+rVV10 single point on a slab in our DFT code, with a search for lower electronic states (126 atoms): 346 s on 16 vCPUs (Intel Xeon).", "optB88-vdW single point on a slab in our DFT code, with a search for lower electronic states (126 atoms): 142 s on 16 vCPUs (Intel Xeon).", "RPBE single point on a slab in our DFT code, with a search for lower electronic states (126 atoms): 38 s on 16 vCPUs (AMD EPYC).", "rev-vdW-DF2 single point on a slab in our DFT code, with a search for lower electronic states (139 atoms): 740 s on 32 vCPUs (Intel Xeon).", "r²SCAN+rVV10 single point on a slab in our DFT code, with a search for lower electronic states (139 atoms): 1,046 s on 32 vCPUs (Intel Xeon).", "optB88-vdW single point on a slab in our DFT code, with a search for lower electronic states (139 atoms): 985 s on 32 vCPUs (Intel Xeon).", "RPBE single point on a slab in our DFT code, with a search for lower electronic states (139 atoms): 538 s on 32 vCPUs (Intel Xeon).", "rev-vdW-DF2 force constants of an adsorbate by finite differences in our DFT code, 3 runs (139 atoms): 3,236 to 3,872 s each on 16 vCPUs (Intel Xeon)."]}